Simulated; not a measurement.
{"formula": "Y2SnGe2", "space_group": "Cmmm", "property": "Bader charges", "method": {"name": "r²SCAN, with Bader's analysis of the density", "program": "our DFT code", "known_error": "In our tests on over 100 crystals, our DFT code's and VASP's mean charges of an element differed by 0.01 e in the median, and by about 0.3 e at most, in perchlorates, where our DFT code's match a calculation with all the electrons."}, "notes": ["A Bader charge is not an oxidation state: in a salt it's usually smaller, and in an alloy it also counts how the atoms share the space.", "Our own script averages the atoms' charges, and gives any maximum of the density on a bond between two like atoms of a non-metal or metalloid to those atoms.", "Electrons between the atoms, as in an electride, count as an atom's unless the density has a maximum there.", "The values leave out spin–orbit coupling."], "structure": {"cell": {"a": 3.911, "b": 14.65, "c": 4.12}, "sites": [["Y", "4i", 0, 0.1341, 0], ["Sn", "2c", 0.5, 0, 0.5], ["Ge", "4j", 0, 0.3061, 0.5]], "relaxed_in": "r²SCAN", "starting_structure": "a calculated one from the Alexandria database"}, "values": {"mean_charges_e": {"Y": 1.59, "Sn": -0.91, "Ge": -1.13}, "mean_basin_volumes_Å3": {"Y": 17.1, "Sn": 35.0, "Ge": 24.4}}, "ground_state": {"method": "r²SCAN", "program": "our DFT code", "energy_above_hull_meV_per_atom": 82, "magnetic_order": "none"}, "run_times": {"this_property": ["Our DFT code, r²SCAN single point with Bader charges (5 atoms, 800 k-points): 13 s on 4 vCPUs (AMD EPYC)."]}}